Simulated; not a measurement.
{"formula": "Sr2CoTiO6", "space_group": "P4/mmm", "property": "relaxed structure and formation energy", "method": {"name": "r²SCAN+U (U = 2.3 eV on Co and 1.4 eV on Ti)", "program": "dft", "known_error": "On oxides and halides with a U in our tests, it missed measured formation enthalpies by 0.03 eV per atom and volumes by 1% on average. Its competing phases and elements may have used any of our builds. Put on one zero, their energies agreed within 0.13 meV per atom in nine of ten, but about one magnetic run in fifty ended in another state."}, "notes": ["A learned potential took the relaxation's first steps, and DFT finished it. No distortion of lower symmetry was looked for, except any that an order of spins or orbitals brings, so the crystal may be unstable against one.", "The hull is built from a list of measured and predicted phases of these elements, in the same method. Most of those were relaxed by a learned potential and then loosely by DFT, which in a few left the potential's cell as it was.", "The energies of the metals with a U, and of O₂, F₂ and Cl₂, each have a shift that is fitted to measured formation enthalpies.", "The states at the Fermi level are averaged over about 0.1 eV.", "A label such as O1 counts that element's sites, in the structure's order.", "The formation energy is relative to fcc Sr (ferromagnetic in r²SCAN, unlike the real metal; the moments lower that metal by about 8 meV per Sr atom), Co's fitted energy, Ti's fitted energy and O₂'s fitted energy.", "Our list of phases has no other structure of this formula, so none was compared.", "r²SCAN+U can choose the wrong magnetic order, or give one to a crystal that really has none."], "caution": "Some of these results are doubtful; see the notes after them.", "values": {"formation_energy_eV_per_atom": -2.654, "energy_above_hull_meV_per_atom": 48, "band_gap_eV": 0.0, "states_at_fermi_level_per_eV_per_atom": 0.07, "unenhanced_sommerfeld_coefficient_mJ_per_K2_per_mol_of_atoms": 0.17, "density_g_per_cm3": 5.4, "volume_Å3_per_atom": 11.61, "magnetic_order": "ferromagnetic", "kind_of_order_is_decided_in_this_method": true, "net_moment_μB_per_formula_unit": 3.0, "dimensions_of_bonding": 3, "is_polar": false, "nearest_neighbours_Å": {"Co–O": 1.85, "Ti–O": 1.95, "Sr–O": 2.67}, "neighbours": {"Sr": "12 O (4 at 2.67, 4 at 2.76 and 4 at 2.79 Å) [SrO₁₂ cuboctahedron]", "Co": "6 O (2 at 1.85 and 4 at 1.95 Å) [CoO₆ octahedron]", "Ti": "6 O at 1.95 Å [TiO₆ octahedron]", "O1": "2 Ti at 1.95 Å (180° apart) and 4 Sr at 2.79 Å", "O2": "2 Co at 1.95 Å (180° apart) and 4 Sr at 2.67 Å", "O3": "1 Co at 1.85 Å, 1 Ti at 1.95 Å (Co–O–Ti 180°) and 4 Sr at 2.76 Å"}, "shortest_distances_of_other_pairs_Å": {"Sr–Co": 3.3, "Sr–Ti": 3.41, "Sr–Sr": 3.63, "Co–Ti": 3.81, "Co–Co": 3.91, "Ti–Ti": 3.91}, "lowest_mixture_of_other_formulas": [{"formula": "SrTiO3", "space_group": "I4/mcm", "share_of_atoms": 0.5, "formation_energy_eV_per_atom": -3.459, "structure_is_from": "the Materials Project"}, {"formula": "Sr6Co5O15", "space_group": "R3", "share_of_atoms": 0.236, "formation_energy_eV_per_atom": -2.112, "structure_is_from": "the Materials Project"}, {"formula": "SrCo3O6", "space_group": "C2", "share_of_atoms": 0.182, "formation_energy_eV_per_atom": -1.619, "structure_is_by_analogy": true}, {"formula": "SrO2", "space_group": "C2/c", "share_of_atoms": 0.082, "formation_energy_eV_per_atom": -2.196, "structure_is_from": "OQMD"}], "energy_above_that_mixture_meV_per_atom": 48}, "structure": {"cell": {"a": 3.906, "c": 7.613}, "sites": [["Sr", "2g", 0, 0, 0.2383], ["Co", "1c", 0.5, 0.5, 0], ["Ti", "1d", 0.5, 0.5, 0.5], ["O", "2e", 0, 0.5, 0.5], ["O", "2f", 0, 0.5, 0], ["O", "2h", 0.5, 0.5, 0.2437]], "relaxed_in": "r²SCAN+U (U = 2.3 eV on Co and 1.4 eV on Ti)", "before_relaxation": {"source": "a guess, made by putting other elements into a known structure and scaling its cell", "space_group": "P4/mmm", "cell": {"a": 3.912, "c": 7.791}, "sites": [["Sr", "2g", 0, 0, 0.2447], ["Co", "1c", 0.5, 0.5, 0], ["Ti", "1d", 0.5, 0.5, 0.5], ["O", "2e", 0, 0.5, 0.5], ["O", "2f", 0, 0.5, 0], ["O", "2h", 0.5, 0.5, 0.2501]]}}, "notes_on_the_results": {"notes": ["Through its 12 O, Sr shares faces with 6 Sr, 4 Co and 4 Ti, and corners with 12 Sr. Through its 6 O, Co shares faces with 8 Sr, and corners with 4 Co (Co–O–Co 180°) and 2 Ti. Through its 6 O, Ti shares faces with 8 Sr, and corners with 2 Co and 4 Ti (Ti–O–Ti 180°).", "The SrO₂ in the mixture lies 9 meV per atom below a measured form, which is in space group I4/mmm (COD 1010114).", "The Co ions lie on a symmetry axis and, by a rough count from the net moment, may have their d level partly filled, and no run started from a Jahn–Teller distortion that alternates from ion to ion. So r²SCAN+U could have missed a gap that needs such a distortion, or an order of the orbitals or charges.", "Occupations of the d shells' natural orbitals, out of 1 for each spin, with U = 2.3 eV on Co and 1.4 eV on Ti: Co, majority 1.00 × 3, 0.88 × 2 and minority 1.00, 0.41, 0.26, 0.24 × 2; Ti, majority 0.29 × 2, 0.18 × 3 and minority 0.29, 0.27, 0.18 × 3.", "The electrons with a U may settle in several states, and this is the lowest that a search found in this cell.", "Its electrons could fill whole bands, but these overlap the next by at least 1.65 eV.", "The crystal comes out as a metal with its U, which suits insulators: a U favours moments, and an order of charges or orbitals that would open a gap can be missed."]}, "run_times": {"relaxation_and_ground_state": ["The learned potential PET-OMat, first guess at the structure, which DFT may not use (10 atoms): 6 s on 4 vCPUs (Intel Xeon).", "r²SCAN+U single point, 22 runs: from 9 s (10 atoms, 75 k-points, spin-polarised, light settings) to 71 s (20 atoms, 96 k-points, spin-polarised, light settings) on 4 vCPUs (Intel Xeon), summing to 7.5 min.", "r²SCAN+U single point, 5 runs (spin-polarised): from 6 s (10 atoms, 810 k-points) to 34 s (40 atoms, 196 k-points) on 16 vCPUs, summing to 1.9 min.", "r²SCAN+U search for the lowest filling of the orbitals, 2 runs (10 atoms, 32 k-points, spin-polarised, light settings): 9 s to 3.0 min each on 4 vCPUs (Intel Xeon).", "r²SCAN+U single point (10 atoms, 72 k-points, spin-polarised): 39 s on 4 vCPUs (Intel Xeon).", "r²SCAN+U relaxation, 3 runs (spin-polarised): from 9 s (10 atoms, 384 k-points, 6 steps) to 76 s (40 atoms, 98 k-points, 4 steps) on 16 vCPUs, summing to 2.1 min.", "r²SCAN+U single point with band energies, 2 runs (10 atoms, 784 k-points, spin-polarised): 5 s (bands at 10 k-points) and 10 s (bands at 175 k-points) on 16 vCPUs (AMD EPYC).", "Together these used 1.9 vCPU-hours."]}}